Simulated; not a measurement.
{"formula": "CaCr3O(PO4)3", "space_group": "P2_1/m", "property": "refractive index and optical absorption", "method": {"name": "r²SCAN+U by independent particles, moved to HSE06's gap, without excitons, local fields, phonons or spin–orbit coupling", "program": "dft", "known_error": "We have no test on magnets, and in our tests on 54 other crystals with direct gaps over 1.2 eV, it missed the refractive index measured below the gap by 3% on average."}, "notes": ["The onsets share the error of HSE06's gap. In our tests on 44 magnetic insulators of 3d metals, HSE06 missed the measured gap, mostly an edge of absorption, by 0.7 eV on average, and was usually too wide.", "Coordinates of k are in the reciprocal axes of the conventional cell.", "The remaining notes are on the crystal's structure and ground state.", "In our tests on oxides, the gap in r²SCAN with a U missed measured ones by 0.5 eV on average, and was about as often too wide as too narrow.", "r²SCAN+U can choose the wrong magnetic order, or give one to a crystal that really has none."], "caution": "Some of these results are doubtful; see the notes after them.", "structure": {"cell": {"a": 7.403, "b": 6.284, "c": 10.218, "beta": 100.57}, "sites": [["Ca", "2e", 0.333, 0.25, 0.8008], ["Cr", "2a", 0, 0, 0], ["Cr", "2e", 0.3595, 0.25, 0.1991], ["Cr", "2e", 0.7713, 0.25, 0.4394], ["P", "2e", 0.2095, 0.25, 0.4829], ["P", "2e", 0.6851, 0.25, 0.1114], ["P", "2e", 0.7397, 0.25, 0.7645], ["O", "2e", 0.0125, 0.25, 0.404], ["O", "2e", 0.1201, 0.25, 0.098], ["O", "2e", 0.3439, 0.25, 0.387], ["O", "2e", 0.4878, 0.25, 0.0327], ["O", "2e", 0.6442, 0.25, 0.2556], ["O", "2e", 0.8008, 0.25, 0.6314], ["O", "2e", 0.9182, 0.25, 0.8746], ["O", "4f", 0.2097, 0.5461, 0.9069], ["O", "4f", 0.248, 0.0599, 0.5805], ["O", "4f", 0.3807, 0.5613, 0.2111]], "relaxed_in": "r²SCAN+U (U = 1 eV on Cr)", "starting_structure": "a calculated one from the Materials Project"}, "values": {"refractive_index_at_long_wavelengths": 1.78, "electronic_permittivity": 3.18, "refractive_index_at_589_nm": 1.81, "refractive_index_at_589_nm_by_polarisation": {"at 5° from c": 1.79, "along b": 1.82, "nearly perpendicular to the bc plane": 1.83}, "birefringence_at_long_wavelengths": 0.035, "birefringence_at_589_nm": 0.041, "abbe_number": 33, "onset_of_direct_absorption_at_1_per_μm_eV": 3.16, "onset_above_band_gap_eV": 0.19, "onset_of_direct_absorption_at_10_per_μm_eV": 5.45, "direct_absorption_at_589_nm_per_μm": 0, "efficiency_of_an_ideal_solar_cell_0.5_μm_thick_by_direct_absorption_percent": 2.4}, "ground_state": {"method": "r²SCAN+U", "program": "dft", "energy_above_hull_meV_per_atom": 21, "magnetic_order": "ferrimagnetic", "kind_of_order_is_decided_in_this_method": false}, "notes_on_the_results": {"notes": ["Every transition is moved up by 1.53 eV, which makes the least direct gap 2.97 eV, as in HSE06. That is also its band gap.", "The transition across r²SCAN+U's least direct gap, at the zone-boundary point k = (0, 0, 0.5), is weak: its Kane energy 2|p|²/m is 0.02 eV, as a mean over polarisations. No transition at that point up to 3.0 eV higher has a mean Kane energy of 1 eV.", "Some polarisation reaches 1 per μm at 2.99 eV, and each has done so by 4.30 eV. But they don't all reach it at once until 4.60 eV.", "Up to 10 eV, the mean ε₂, smoothed by 0.1 eV, has peaks of 1.1 at 5.6 eV and 2.7 at 8.1 eV.", "Sunlight (AM1.5G) offers 2.1 mA/cm² above the band gap of 2.97 eV, of which a film 500 nm thick on a mirror, with no reflection at its front, absorbs 1.0. With only the radiative loss of a perfect absorber with that gap, a film's efficiency would be 2.4%. That is as uncertain as the absorption near the edge.", "The shift exceeds the gap that it corrects, so the strength of the absorption near the edge is uncertain. Where that absorption is strong, the index is uncertain too, even at long wavelengths. In a magnet one shift for all transitions is crude, and those within an ion's own shell, which colour many such crystals, are missing.", "The remaining notes are on the crystal's structure and ground state.", "The magnetic order is undecided, since the lowest states are too close to rank with confidence.", "The gap depends on the order: in r²SCAN+U and on the same k-points, another state, with opposed spins and no net moment, has a gap that is 0.51 eV wider."]}, "run_times": {"this_property": ["HSE06 single point with band energies (40 atoms, 18 k-points, bands at 7 k-points, spin-polarised): 2.3 min on 16 vCPUs (AMD EPYC).", "r²SCAN+U single point with independent-particle optics (40 atoms, 96 k-points, 295 bands, k·p interpolation between the k-points, spin-polarised): 4.1 min on 16 vCPUs (AMD EPYC).", "r²SCAN+U single point with independent-particle optics (40 atoms, 96 k-points, 1 k-point for the optics, 90 empty bands, spin-polarised): 2.9 min on 16 vCPUs (AMD EPYC).", "Together these used 2.5 vCPU-hours."]}}